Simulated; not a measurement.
{"formula": "Hg3VTe2F6", "space_group": "C2/m", "property": "effective masses", "method": {"name": "r²SCAN+U without spin–orbit coupling or phonons, as the bare bands' conductivity masses, averaged over each edge's carriers at 300 K", "program": "The DFT code and BoltzTraP2 26.3.1"}, "notes": ["A carrier's mass is the harmonic mean over directions.", "The distance to the next band is the least at one k-point, among the states within 0.1 eV of the edge.", "A density-of-states mass is that of one band with both spins which would hold as many carriers.", "The moments are held in their order, which a real crystal may have lost at 300 K. Another order, even of nearly the same energy, can halve or double a heavy mass.", "Values are capped at 50 mₑ. A heavier mass is only rough, and the interpolation's noise can make it far too light.", "These masses can depend strongly on the U, and with the same U two codes differed by a quarter in one of our tests. Real carriers in such a crystal may hop as small polarons, which are left out.", "Coordinates of k are in the reciprocal axes of the conventional cell.", "The remaining notes are on the crystal's structure and ground state.", "In our tests on five chlorides and bromides, the gap in r²SCAN with a U was up to 1.5 eV too narrow. We have tested no fluoride, whose gap may be several eV too narrow.", "r²SCAN+U can choose the wrong magnetic order, or give one to a crystal that really has none.", "A U can give moments to a compound with one d electron that really has none, as it does the metal SrVO₃, and VO₂, whose ions really pair."], "caution": "Some of these results are doubtful; see the notes after them.", "values": {"electron_mass_mₑ": 8.5, "electron_masses_by_direction_mₑ": {"along b": 6.0, "at 20° from [10−1]": 8.2, "at 28° from [101]": 16}, "electron_density_of_states_mass_mₑ": 6.9, "effective_density_of_conduction_states_at_300_K_per_cm3": 4.6e+20, "conduction_bottom_at": "near k = (0.27, 0.41, −0.45)", "distance_to_the_next_conduction_band_of_its_spin_eV": 0.0, "distance_to_the_conduction_bottom_of_the_other_spin_eV": 0.44, "hole_mass_mₑ": 8.6, "hole_masses_by_direction_mₑ": {"at 2° from a": 4.3, "along b": 10, "at 2° from the normal to the ab plane": "over 50"}, "hole_density_of_states_mass_mₑ": 5.8, "effective_density_of_valence_states_at_300_K_per_cm3": 3.5e+20, "valence_top_at": "Γ", "distance_to_the_next_valence_band_of_its_spin_eV": 1.09, "distance_to_the_valence_top_of_the_other_spin_eV": 1.14}, "structure": {"cell": {"a": 13.474, "b": 7.144, "c": 5.197, "beta": 100.92}, "sites": [["Hg", "2a", 0, 0, 0], ["Hg", "4f", 0.25, 0.25, 0.5], ["V", "2d", 0, 0.5, 0.5], ["Te", "4i", 0.2012, 0, 0.1134], ["F", "4i", 0.3963, 0, 0.6953], ["F", "8j", 0.0677, 0.312, 0.7059]], "relaxed_in": "r²SCAN+U (U = 1 eV on V)", "starting_structure": "a calculated one from the Alexandria database"}, "ground_state": {"method": "r²SCAN+U", "program": "dft", "energy_above_hull_meV_per_atom": 0, "magnetic_order": "ferromagnetic", "kind_of_order_is_decided_in_this_method": false}, "notes_on_the_results": {"notes": ["Holes, whose edge lies at Γ: 4.26 mₑ at 2° from a, 10.5 along b and 57 at 2° from the normal to the ab plane, with a harmonic mean of 8.63. Their density-of-states mass, that of one band with both spins which would hold as many carriers as all their valleys do, is 5.83 mₑ. At the edge's own wavevector, the next band of its spin lies 1.33 eV lower. Among the states within 0.1 eV of the edge, that vertical distance falls to about 1.09 eV. The other spin's edge lies about 1.14 eV lower.", "The gap of these bands, 1.35 eV, is well under HSE06's, 3.07, but HSE06 can overstate the gaps of such compounds, so either may be the nearer.", "The remaining notes are on the crystal's structure and ground state.", "The magnetic order is undecided, since the lowest states are too close to rank with confidence.", "The gap depends on the order: in r²SCAN+U and on the same k-points, another state, with opposed spins and no net moment, has a gap that is 0.08 eV wider."], "on_the_method": {"known_error": "We have no test on magnets or on bands as narrow as its electrons' and holes', whose masses depend strongly on the functional and the U, and whose real carriers often hop as small polarons."}}, "run_times": {"this_property": ["r²SCAN+U single point with band energies, 6 runs (12 atoms, 192 k-points, spin-polarised): from 13 s (bands at 107 k-points) to 83 s (bands at 320 k-points) on 16 vCPUs, summing to 3.7 min.", "BoltzTraP2, band interpolation and Boltzmann transport (12 atoms, 5 bands, 414 irreducible k-points): 5 s on 4 vCPUs (AMD EPYC).", "Together these used 59 vCPU-minutes."]}}